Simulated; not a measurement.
{"formula": "BaNiO3", "space_group": "P6_3/mmc", "property": "Raman spectrum", "method": {"name": "harmonic modes at Γ, from force constants and Born charges by perturbation theory in r²SCAN+U, and Raman tensors by perturbation theory in r²SCAN, with Placzek's formula for a powder's areas at 532 nm and 300 K, off resonance", "program": "The DFT code, with our own scripts for the modes, their symmetries and their areas", "known_error": "In our tests on 40 insulators, half of 110 measured Raman lines were met within 1.4%, and nine in ten within 7%; the line of largest area was the one that is measured strongest in 8 of 10 crystals (whose spectra we took from memory), and no efficiency was set against a measured one."}, "notes": ["Strongest means of largest area. Widths aren't calculated, and a narrow line may stand taller.", "The remaining notes are on the crystal's structure and ground state.", "In a compound of low-spin Fe, Co or Ni without moments, the gap in r²SCAN+U can be too wide as well as too narrow."], "caution": "Some of these results are doubtful; see the notes after them.", "values": {"lines_allowed_by_symmetry": 5, "strongest_line_cm-1": 642, "strongest_line_percent_of_area": 53, "strongest_line_efficiency_1e-9_per_cm_per_sr": 1700, "total_efficiency_1e-9_per_cm_per_sr": 3200, "lines": [{"frequency_cm-1": 118, "symmetry": "E2g", "area_percent_of_strongest": 5, "kinetic_energy_and_motion": "Ba 99%"}, {"frequency_cm-1": 353, "symmetry": "E2g", "area_percent_of_strongest": 2, "kinetic_energy_and_motion": "O 99%"}, {"frequency_cm-1": 442, "symmetry": "E1g", "area_percent_of_strongest": 64, "kinetic_energy_and_motion": "O 100%; stretches Ni–O"}, {"frequency_cm-1": 536, "symmetry": "E2g", "area_percent_of_strongest": 19, "kinetic_energy_and_motion": "O 100%; stretches Ni–O"}, {"frequency_cm-1": 642, "symmetry": "A1g", "area_percent_of_strongest": 100, "kinetic_energy_and_motion": "O 100%; stretches Ni–O"}], "optical_modes_by_where_symmetry_allows_them": {"Raman": "A1g + E1g + 3E2g", "infrared": "2A2u + 3E1u", "neither Raman nor infrared": "A2g + 2B1g + B1u + 2B2u + 2E2u"}, "mean_electronic_permittivity": 5.5}, "structure": {"cell": {"a": 5.65, "c": 4.779}, "sites": [["Ba", "2c", "1/3", "2/3", 0.25], ["Ni", "2a", 0, 0, 0], ["O", "6h", 0.8531, 0.7062, 0.25]], "relaxed_in": "r²SCAN+U (U = 2.4 eV on Ni)", "starting_structure": "a calculated one from the Materials Project"}, "ground_state": {"method": "r²SCAN+U", "program": "dft", "energy_above_hull_meV_per_atom": 0, "magnetic_order": "none"}, "notes_on_the_results": {"notes": ["With a least direct gap of only 1.72 eV in r²SCAN, the Raman strengths are rough, and in our test a gap of 1.2 eV gave ZnO the wrong strongest line. They grow fast as a gap narrows, so any error in the gap shows in them, and a laser of 2.33 eV that is near the real gap, or above it, gives other strengths, by resonance.", "The polar mode at 33 cm⁻¹ is so soft that a small error in the forces would move it far.", "Its harmonic spectrum, by frozen waves, has a mode of 18i cm⁻¹ at M, so the crystal may distort at 0 K, and all of this is for the undistorted structure.", "The remaining notes are on the crystal's structure and ground state.", "The crystal's relaxation began in space group P6_3mc with 10 atoms in the primitive cell, and ended within 0.03 Å of the higher symmetry of space group P6_3/mmc."]}, "run_times": {"this_property": ["r²SCAN+U DFPT Γ-point phonons, permittivity and Born charges with their ground state (10 atoms, 150 k-points, 6×6×6 k-mesh for the field's response in a reduced basis): 2.9 min on 16 vCPUs (AMD EPYC).", "r²SCAN DFPT Raman tensors and χ⁽²⁾ with their ground state (10 atoms, 80 k-points, 80-point k-mesh for the density and further k-points of its own for the field's response): 16 s on 16 vCPUs (AMD EPYC).", "r²SCAN single point, 2 runs (10 atoms): 5 s (80 k-points) and 8 s (392 k-points) on 4 vCPUs.", "r²SCAN single point with band energies, 2 runs (10 atoms, 392 k-points): 10 s (bands at 12 k-points) and 14 s (bands at 69 k-points) on 4 vCPUs.", "Together these used 54 vCPU-minutes."]}}